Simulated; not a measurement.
{"property": "adsorption energy", "adsorbate": "F", "adsorbate_name": "fluorine atom", "adsorbate_formula": "F", "surface": "bare W(110)", "series": ["Adsorption of single atoms on bare W(110), changing the element", "Adsorption of the radicals CH3, NH2, OH and F on bare W(110), changing the element", "Adsorption of F on the close-packed faces of bare metals, changing the metal", "Adsorption of F on the metals, nitrides and oxides that meet in selective deposition, changing the surface"], "definition": "The energy of the slab with one adsorbate, less those of the relaxed clean slab and the free adsorbate, so that a negative one means binding. It has no zero-point, thermal or spin–orbit term.", "method": "Plane-wave PAW DFT, with a dipole correction and Gaussian smearing of 0.2 eV, extrapolated to none. r²SCAN+rVV10 relaxed the slabs at a cutoff of 570 eV with a Γ-centred 3×3 mesh. rev-vdW-DF2, vdW-DF2 and RPBE each relaxed the lowest structure and its references again, with no search of its own (so a looser form may be lower in it) and with the slab scaled to its own lattice, at 510 eV (570 for vdW-DF2). The free adsorbate is in a box, at Γ with 0.01 eV of smearing. The DFT code's cutoffs are the middle of a smooth edge, and its single points have its search for lower electronic states. The slab's runs have no spin, and that with the adsorbate was tested for a magnetic state.", "slab": "The slab was cut from the bulk crystal, with 4 atomic layers. The lowest 2 are held at the bulk's places. Its cell has 64 W, and one adsorbate on one side, which is 0.88 per nm².", "search": "The learned potential PET-MAD with D3 and another learned potential proposed poses from 128 starts and 24 further moves. DFT took a few steps in 5 trials, and went on to relax 3. The search didn't look for reactions with the surface or for sites beneath it, which may lie lower. Starts were put in contact, so a barrier may lie between the gas and a structure here.", "known_errors": "Against 21 measured energies of atoms, CH₃, CO and NO on late transition metals, most at a higher coverage than ours, r²SCAN+rVV10 failed our check. It missed them by 0.55 eV on average (23% of their mean), always binding too strongly, and changes between like cases by 0.14 eV (38%). The other methods' errors in the energies were 20% in rev-vdW-DF2, 8% in vdW-DF2 and 8% in RPBE. For CO and NO alone r²SCAN+rVV10's error was 51%, and it put CO on another site on 4 of 5 metals where it is measured on top. None of those adsorbates had F. Against the RPA on its own structures, on Cu, Ru, Mo and TiN, r²SCAN+rVV10 bound molecules more strongly by 0.42 eV on average (44%, in 38 cases), and atoms and radicals by 0.45 eV (12%, in 17). rev-vdW-DF2 did so by 21% and 13%. In 70 random cases, two searches that were at least as thorough as this one differed by over 0.05 eV in five (by up to 1.2 eV, or about 50%), and in a sixth only one of them found a minimum with the molecule whole. So a lower structure is missed in a few per cent or more. In 25 cases, 1.3 to 2 times the area moved the energy by 0.02 eV on average (1%), and 0.19 at most. On ten metallic faces two more held layers moved CO's and O's energies by 0.06 eV on average (2%), and by 0.13 at most.", "adsorption_energy_eV": {"r²SCAN+rVV10": -4.99, "rev-vdW-DF2": -5.08, "vdW-DF2": -4.85, "RPBE": -4.57}, "agreement": "The 4 functionals agree on the sign. They span 0.51 eV, or 10% of r²SCAN+rVV10's value.", "the_same_from_half_of_F2_eV": {"r²SCAN+rVV10": -4.13, "rev-vdW-DF2": -3.9, "vdW-DF2": -3.94, "RPBE": -3.59}, "in_r²SCAN+rVV10": {"geometry": {"about": "A bond here is a distance within 0.4 Å of the sum of two covalent radii, or 0.3 Å with H.", "binding": "It is bonded to 2 W of the surface.", "bonds_to_the_surface": {"adsorbate F to surface W": {"ang": [2.13, 2.13], "bond_index_ICOBI": [0.3, 0.3]}}, "height_of_its_lowest_F_over_the_outermost_W_ang": 1.67, "largest_move_in_the_slab_but_for_H_ang": {"W": 0.07}, "shortest_distance_to_its_periodic_images_ang": 10.95}, "parts_of_the_energy_eV": {"straining_the_slab": 0.12, "joining_the_two_in_those_shapes": -5.11}, "rVV10's_term_within_the_whole_eV": -0.09, "bader_charges_e": {"net_on_the_adsorbate's_atoms": -0.73, "at_its_closest_bonds_before_and_after": {"surface W": [-0.06, 0.24]}}, "work_function_clean_and_covered_eV": [4.99, 5.02], "d_band_centre_of_the_clean_site_from_the_fermi_level_eV": {"W": 0.0}, "moments_muB": {"free_adsorbate": 1.0, "clean_slab": 0.0, "slab_with_the_adsorbate": 0.0, "of_which_on_the_adsorbate_by_hirshfeld": 0.0}, "vibrations": {"about": "Harmonic and unscaled. The slab is fixed. Modes against the surface are rough, and those under 100 cm⁻¹ aren't listed.", "adsorbed_per_cm": [417, 215], "change_of_zero_point_energy_on_adsorption_eV": 0.04}, "other_relaxed_structures": [{"binding": "It is bonded to 3 W of the surface, in a hollow with no atom of the next layer beneath it.", "closest_bonds": ["adsorbate F to surface W, 2.11 Å", "adsorbate F to surface W, 2.33 Å"], "energy_from_the_same_zero_eV": -4.98}, {"binding": "It is bonded to 1 W of the surface.", "closest_bonds": ["adsorbate F to surface W, 1.88 Å"], "energy_from_the_same_zero_eV": -4.92}], "structure": {"about": "In Å, from the slab's nearest atom, with z along the outward normal.", "cell_ang": [[10.951, 0.0, 0.0], [-3.65, 10.325, 0.0], [0.0, 0.0, 24.0]], "adsorbate": ["F -1.39 0.03 1.61"], "nearest_atoms_of_the_slab": ["W 0.00 0.00 0.00", "W -2.77 0.05 0.00", "W -1.85 -2.62 -0.09", "W -0.92 2.67 -0.09", "W 0.88 -2.56 -0.07", "W -3.65 2.62 -0.07", "W -0.93 -1.26 -2.21", "W -1.84 1.31 -2.21", "W 2.70 0.03 -0.06", "W -5.47 0.03 -0.06"]}}, "as_the_other_functionals_relaxed_it": {"rev-vdW-DF2": {"lattice_longer_by_percent": 0.3, "bond_from_its_F_to_W_ang": 2.14}, "vdW-DF2": {"lattice_longer_by_percent": 2.7, "bond_from_its_F_to_W_ang": 2.19}, "RPBE": {"lattice_longer_by_percent": 1.1, "bond_from_its_F_to_W_ang": 2.17}}, "orbital_levels_from_the_vacuum_eV": {"about": "An empty level within 1.2 eV of the vacuum is left out.", "r²SCAN+rVV10": {"free_adsorbate": {"highest_filled": -10.74, "lowest_empty": -8.07}}}, "runs_below": "They are those on the slab with its adsorbate, and any that ran out of memory. The references' had like inputs, and are left out with their warnings. The first steps were stopped after six on purpose, which the DFT code can call a failure.", "run_times": ["relaxations with a learned potential, and not DFT, 2 runs (65 atoms): 1 to 3 s each on one shared H100.", "anneals by molecular dynamics, and relaxations with a learned potential, and not DFT (65 atoms): 21 s on one shared H100.", "search for poses with the learned potential PET-MAD-S 1.6.0 and D3 (65 atoms): 286 s on 16 vCPUs (AMD EPYC).", "r²SCAN+rVV10 first steps from several poses in the DFT code, 2 runs (65 atoms): 184 to 682 s each on 8 vCPUs (AMD EPYC).", "r²SCAN+rVV10 forces at displaced structures, for vibrations, in the DFT code (65 atoms): 699 s on 8 vCPUs (AMD EPYC).", "r²SCAN+rVV10 single point (65 atoms): 553 s on 16 vCPUs (AMD EPYC).", "r²SCAN+rVV10 single point, 2 runs (65 atoms): 211 to 214 s each on 8 vCPUs (AMD EPYC).", "rev-vdW-DF2 relaxation (65 atoms): 113 s on 8 vCPUs (AMD EPYC).", "rev-vdW-DF2 single point (65 atoms): 57 s on 8 vCPUs (AMD EPYC).", "vdW-DF2 relaxation (65 atoms): 140 s on 8 vCPUs (AMD EPYC).", "vdW-DF2 single point (65 atoms): 82 s on 8 vCPUs (AMD EPYC).", "RPBE relaxation (65 atoms): 100 s on 8 vCPUs (AMD EPYC).", "RPBE single point (65 atoms): 57 s on 8 vCPUs (AMD EPYC)."]}